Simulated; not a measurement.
{"formula": "Na3Hg2", "space_group": "P4_2/mnm", "property": "electric field gradients and quadrupole couplings", "method": {"name": "r²SCAN", "program": "dft", "known_error": "These runs use's own PAW data, which differ from the ground state's."}, "notes": ["The gradients are for atoms at rest. Vzz is the tensor's principal value of largest size. A coupling is the size of eQVzz/h, for the isotope's tabulated quadrupole moment Q (Stone, IAEA, INDC(NDS)-0833, 2021). A site's number counts its element's sites in the structure's order.", "Spin–orbit coupling is left out, which can move the gradients at and beside Hg. In our tests it moved some heavy elements' by next to nothing, and Bi's in Bi₂Se₃ by over half.", "We haven't compared a gradient at Hg with measurement, so the known error doesn't cover it."], "caution": "Some of these results are doubtful; see the notes after them.", "values": {"sites": {"Na1": {"Vzz_1e21_V_per_m2": 0.4, "asymmetry": 0.0, "isotope": "23Na", "quadrupole_coupling_size_MHz": 1.0, "highest_NQR_line_MHz": 0.502}, "Na2": {"Vzz_1e21_V_per_m2": 0.59, "asymmetry": 0.57, "isotope": "23Na", "quadrupole_coupling_size_MHz": 1.47, "highest_NQR_line_MHz": 0.776}, "Na3": {"Vzz_1e21_V_per_m2": 0.6, "asymmetry": 0.67, "isotope": "23Na", "quadrupole_coupling_size_MHz": 1.51, "highest_NQR_line_MHz": 0.811}, "Hg": {"Vzz_1e21_V_per_m2": 7.27, "asymmetry": 0.81, "Vzz_axis": "at right angles to c", "isotope": "201Hg", "quadrupole_coupling_size_MHz": 68.1, "highest_NQR_line_MHz": 37.6}}}, "structure": {"cell": {"a": 8.447, "c": 7.703}, "sites": [["Na", "4d", 0, 0.5, 0.25], ["Na", "4f", 0.1408, 0.1408, 0], ["Na", "4g", 0.2949, 0.7051, 0], ["Hg", "8j", 0.3739, 0.3739, 0.1914]], "relaxed_in": "r²SCAN", "starting_structure": "a measured one from the Crystallography Open Database"}, "ground_state": {"method": "r²SCAN", "program": "dft", "energy_above_hull_meV_per_atom": 0, "magnetic_order": "none"}, "notes_on_the_results": {"notes": ["At Na1, Na2 and Na3, a coarser mesh of k-points may change the gradient by up to a quarter, or by 0.04 × 10²¹ V/m² where it is small.", "Where the asymmetry is near 1, Vzz's sign and axis say little.", "The remaining notes are on the crystal's structure and ground state.", "Learned potentials relaxed some other structures of this formula and put them higher, and DFT didn't calculate them, so one may still be lower."]}, "run_times": {"this_property": ["r²SCAN single point with electric field gradients (20 atoms, 360 k-points): 3.4 min on 4 vCPUs (Intel Xeon).", "r²SCAN single point with electric field gradients on a coarser k-mesh as a check (20 atoms, 180 k-points): 77 s on 4 vCPUs (Intel Xeon).", "Together these used 19 vCPU-minutes."]}}